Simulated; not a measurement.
{"fragment": "BN", "formula": "BN", "face": "CoSi₂(111)", "about": "Part of a survey of atoms and small clusters of C, B, Si and P, some with N or O, which a precursor or co-reactant might leave in the thermal atomic layer deposition of CoSi2 on itself. The slab was cut from the crystal at rev-vdW-DF2's lattice (a = 5.349 Å), and is 10.7 Å thick, with its lowest 50% of atoms held and Si outermost. In rev-vdW-DF2 it had the lowest surface energy of 18 endings of 9 low-index faces that aren't polar, each in its smallest cell, at chemical potentials midway between those of the film's equilibria with its two neighbouring solids. In rev-vdW-DF2's tests of this slab with Cl, CO and an adatom, a finer k-mesh than the energies' moved an energy of adsorption by up to 0.02 eV (1.6%), a wider cell (where the site was the same) by 0.01 eV (1.2%), and more held layers by 0.09 eV (7.5%), where the percentages are of those energies' mean size.", "method": "Plane-wave PAW DFT. rev-vdW-DF2 made the structures and vibrations, from starts that learned potentials proposed, and r²SCAN+rVV10, optB88-vdW and RPBE are single points on those structures. optB88-vdW is close kin to rev-vdW-DF2, so their agreement shows little, and RPBE has no dispersion, so it binds large fragments too weakly. A star marks what is adsorbed. Each fragment is alone in its cell on a clean face, where a film that grows is crowded and rough. Energies are electronic, with no zero-point energy unless they say so. The slab is Co36Si72, with its lowest 54 atoms held, in a cell of 1.12 nm² by 25 Å, with a dipole correction. Its k-mesh is 2×2 shifted for structures and 3×3 shifted for energies, which are extrapolated from a Gaussian smearing of 0.2 eV. Each energy had a search for lower electronic states. rev-vdW-DF2's also tested for a magnet, and the other methods have spin only where it found one. Free molecules and solids were relaxed in rev-vdW-DF2 too, in cells and meshes of their own, and each method has one cutoff for them and the slab. Atoms count as bonded within 1.22 times the sum of their covalent radii plus 0.1 Å, and hollows of different stacking aren't told apart. Wavenumbers are with the slab held still, so by the reduced mass the stretch of a bond to one of its atoms is too low, by up to about half where that atom is much the lighter.", "search": "The learned potential PET-MAD relaxed 40 starts, which were made by docking it at random sites. It then tried 16 changes to the lowest. Another learned potential relaxed 48 more starts. DFT relaxed 3 of the proposed structures.", "known_errors": ["Against 9 binding energies of H, O and small molecules on Ru, Rh and Ir, derived from measurements, the mean absolute error was 0.33 eV (29% of the mean size) in rev-vdW-DF2, 0.49 (43%) in r²SCAN+rVV10, 0.33 (29%) in optB88-vdW and 0.29 (25%) in RPBE. In rev-vdW-DF2, all of them were too strong. RPBE's error is mostly that of NH₃ and two alkanes, which it binds too weakly or not at all. In rev-vdW-DF2, 7 differences between them of over 0.2 eV (0.61 on average) were 25% off, and 100% had the right sign. So rev-vdW-DF2 missed our pass mark (0.2 eV and 25%, with differences under 50% off and 85% right in sign). Trends between faces are barely tested. No measured case had a halogen, a precursor or a large ligand, or was on Mo or a compound.", "No measured case had B, Si, P, a bare cluster or a C–C scission, and the error in an energy of formation grows with each atom.", "A random 75 early fragments were searched again, about three times as hard and from another seed. In rev-vdW-DF2 that found a state over 0.1 eV lower (3% of a mean formation energy) in 6 of them, by at most 0.8 eV. The larger ones among them had had about 50 to 65 starts on PET-MAD, where later ones have 112."], "formation_energy_eV": {"reaction": "BH3(g) + NH3(g) → BN* + 3 H2(g)", "rev-vdW-DF2": -0.44, "r²SCAN+rVV10": -0.41, "optB88-vdW": -0.45, "RPBE": 0.11, "range": "0.56 eV, 159% of their mean size (0.04 eV without RPBE)", "signs": "differ, but only by RPBE's"}, "in_rev-vdW-DF2": {"bonded": "B to 1 Co and 1 Si; N to 1 Co and 1 Si", "bonds_to_the_slab_Å": {"B1–Si(s)": [1.95], "B1–Co(s)": [2.11], "N2–Si(s)": [1.74], "N2–Co(s)": [2.18]}, "own_bonds_Å": {"B1–N2": 1.32}, "bader_charge_e": -1.49, "bader_charges_e": {"B1": 0.49, "N2": -1.98}, "work_function_eV": {"clean": 5.15, "with_it": 5.16}, "d_band_centre_of_the_bonded_atoms_when_clean_eV": -1.26, "largest_move_of_a_slab_atom_Å": 0.22, "wavenumbers_cm-1": "216 286 330 448 588 1520", "poses_and_their_eV_above_it_on_the_structures_mesh": [["B to 1 Co and 1 Si; N to 1 Co and 1 Si", 0.0], ["B to 2 Co and 2 Si; N to 1 Co and 1 Si", 0.28], ["B to 1 Co and 1 Si; N to 1 Si", 0.45]], "structure_Å": "B1 0.00 0.00 1.30; N2 -1.31 0.14 1.32; Co(s) -0.50 0.77 -0.60; Si(s) 1.52 -0.38 0.14; Si(s) -2.50 -0.41 0.18"}, "run_times": ["a search for a fragment's poses with the learned potential PET-MAD (110 atoms): 197 s on 16 vCPUs (Intel Xeon).", "relaxations with a learned potential, and not DFT (110 atoms): 3 s on one shared H100.", "rev-vdW-DF2 relaxation of a slab, 4 runs (108 to 110 atoms): 32 to 99 s each on 16 vCPUs (AMD EPYC, Intel Xeon).", "rev-vdW-DF2 single point on a slab, with a search for lower electronic states, 3 runs (108 to 110 atoms): 21 to 331 s each on 16 vCPUs (AMD EPYC).", "r²SCAN+rVV10 single point on a slab, with a search for lower electronic states, 2 runs (108 to 110 atoms): 135 to 233 s each on 16 vCPUs (AMD EPYC, Intel Xeon).", "optB88-vdW single point on a slab, with a search for lower electronic states, 2 runs (108 to 110 atoms): 38 to 66 s each on 16 vCPUs (AMD EPYC).", "RPBE single point on a slab, with a search for lower electronic states, 2 runs (108 to 110 atoms): 31 to 123 s each on 16 vCPUs (AMD EPYC, Intel Xeon).", "rev-vdW-DF2 force constants of an adsorbate by finite differences in the DFT code (110 atoms): 420 s on 16 vCPUs (Intel Xeon)."]}